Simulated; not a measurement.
{"formula": "CsTa3O6(SeO3)2", "space_group": "P-3m1", "property": "a calculation that gave no result", "of": "the paramagnet's gap, local moments and mass enhancement, from its d electrons' repulsion", "method": {"name": "DFT+DMFT, starting from the crystal as relaxed in r²SCAN", "program": "Quantum ESPRESSO 7.5", "settings": {"double_counting": "following", "kelvin": 600, "anion_u": true}, "in_general": "Dynamical mean-field theory solves open d shells' density–density repulsion by quantum Monte Carlo, without magnetic order, spin–orbit coupling or correlations between atoms. It starts from DFT, with a fixed U lowering anions' p levels. U is from linear response (±0.5 eV), and J 70% of the atom's. Gaps are mostly within 1 eV of measurement (Fe₂O₃'s is nearly doubled), γ within about threefold. Some Mott insulators stay metallic. Its bands are r²SCAN's, or PBEsol's if that loop fails, lets a d count run away or loses a high spin. In our tests its gaps on r²SCAN's and PBEsol's bands differed by up to about 0.8 eV, either way. On r²SCAN's its γ was lower in 9 of 10 metals, typically by 15%, and so further below measurement in 8. On r²SCAN's bands over a third of the high-spin oxides of Mn, Fe and Co didn't settle, and so got no values. On PBEsol's, the fluoride MnF₂'s gap is 2 to 4 eV too narrow. Quantum ESPRESSO gives the bands and U. TRIQS gives the orbitals and lattice sums, and w2dynamics the Monte Carlo, which TRIQS repeats. Our own scripts run the loop, fit the self-energy, and derive gaps, masses and γ."}, "notes": ["Its times may leave out other runs that it had begun."], "structure": {"cell": {"a": 5.549, "c": 10.662}, "sites": [["Cs", "1a", 0, 0, 0], ["Ta", "1b", 0, 0, 0.5], ["Ta", "2d", "1/3", "2/3", 0.3016], ["Se", "2d", "1/3", "2/3", 0.7501], ["O", "6i", 0.1658, 0.8342, 0.3918], ["O", "6i", 0.4925, 0.5075, 0.8233]], "relaxed_in": "r²SCAN", "starting_structure": "a measured one from the Crystallography Open Database"}, "notes_on_the_results": {"notes": ["In PBEsol without spin, the d shells of Ta1 and Ta2 have under 0.25 states in the nearest 1.5 eV of the filled bands or of the empty ones. That is this method's cut-off, so it finds no open shell to correlate."]}, "run_times": {"this_calculation": ["Quantum ESPRESSO, PBEsol ground state with its orbital projections (18 atoms): 30 s on 16 vCPUs (AMD EPYC)."]}}